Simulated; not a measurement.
{"formula": "CsRbMoS4", "space_group": "P2_1/m", "property": "spin–orbit splittings at the band edges", "method": {"name": "r²SCAN with spin–orbit coupling", "program": "dft", "known_error": "In our tests on 11 semiconductors with no atom heavier than tellurium, r²SCAN's split-off energies were typically 5% under the measured ones (in Carrier and Wei, arXiv:cond-mat/0403409), while its gaps are usually too narrow, and its spin splittings have had only one test against measurement (Sakano et al., arXiv:1205.3005)."}, "notes": ["The bands, and so the gap, were made self-consistent with spin–orbit coupling, with no atom moved.", "The crystal has an inversion, which with time reversal keeps every level twofold, so no band's spins are split.", "Coordinates of k are in the reciprocal axes of the conventional cell.", "The remaining notes are on the crystal's structure and ground state.", "The gap in r²SCAN+rVV10 is typically 20 to 30% too narrow, by our tests."], "values": {"r²SCAN_gap_without_the_coupling_eV": 2.0, "r²SCAN_gap_with_the_coupling_eV": 1.99, "valence_top_at": "zone-boundary point k = (0.5, 0, −0.5)", "conduction_bottom_at": "near k = (0.24, 0, 0.06)", "valence_spin_splitting_meV": 0, "valence_spin_splitting_coefficient_α_eV_Å": 0, "conduction_spin_splitting_meV": 0, "conduction_spin_splitting_coefficient_α_eV_Å": 0}, "structure": {"cell": {"a": 6.658, "b": 7.036, "c": 9.823, "beta": 108.25}, "sites": [["Cs", "2e", 0.2714, 0.25, 0.3877], ["Rb", "2e", 0.6922, 0.25, 0.9885], ["Mo", "2e", 0.1141, 0.25, 0.7722], ["S", "2e", 0.1952, 0.25, 0.0081], ["S", "2e", 0.7706, 0.25, 0.6732], ["S", "4f", 0.2496, -0.0013, 0.7047]], "relaxed_in": "r²SCAN+rVV10", "starting_structure": "a calculated one from the Alexandria database"}, "ground_state": {"method": "r²SCAN+rVV10", "program": "dft", "energy_above_hull_meV_per_atom": 5, "magnetic_order": "none"}, "notes_on_the_results": {"notes": ["Without the coupling, neither edge is a threefold level that lies clear of the other bands, so no split-off energy is given."]}, "run_times": {"this_property": ["r²SCAN single point, 2 runs (14 atoms): 14 s (24 k-points) and 26 s (90 k-points) on 4 vCPUs (Intel Xeon).", "r²SCAN single point with band energies, 2 runs (14 atoms, 24 k-points): 9 s (bands at 30 k-points) and 11 s (bands at 72 k-points) on 16 vCPUs (Intel Xeon).", "r²SCAN single point with band energies (14 atoms, 24 k-points, bands at 20 k-points): 31 s on 4 vCPUs (Intel Xeon).", "r²SCAN+SOC single point with band energies (14 atoms, 24 k-points, with a search for the band edges over many further k-points): 21 s on 16 vCPUs (Intel Xeon).", "Together these used 16 vCPU-minutes."]}}